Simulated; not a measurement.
{"formula": "Li2CrO3", "space_group": "C2/c", "property": "band gap", "method": {"name": "HSE06, without phonons or spin–orbit coupling", "program": "dft", "known_error": "In our tests on 44 magnetic insulators of 3d metals, HSE06 missed the measured gap, mostly an edge of absorption, by 0.7 eV on average, and was usually too wide."}, "notes": ["Whether the gap is direct is judged in the zone of the magnetic cell, which is twice as large as the crystal's primitive cell and folds its bands.", "Excitations within a partly filled d shell can absorb light far below this gap.", "The remaining notes are on the crystal's structure and ground state.", "r²SCAN+U can choose the wrong magnetic order, or give one to a crystal that really has none."], "structure": {"cell": {"a": 8.939, "b": 5.741, "c": 5.269, "beta": 118.68}, "sites": [["Li", "8f", 0.1606, 0.0792, 0.077], ["Cr", "4e", 0, 0.414, 0.25], ["O", "4e", 0, 0.1116, 0.25], ["O", "8f", 0.1495, 0.4321, 0.0682]], "relaxed_in": "r²SCAN+U (U = 1 eV on Cr)", "starting_structure": "a calculated one from the Materials Project"}, "values": {"band_gap_eV": 3.52, "gap_type": "indirect", "least_direct_gap_eV": 3.58, "sizes_of_the_largest_moments_within_atomic_spheres_μB": {"Cr": 1.58}}, "ground_state": {"method": "r²SCAN+U", "program": "dft", "energy_above_hull_meV_per_atom": 3, "band_gap_eV": 1.87, "magnetic_order": "antiferromagnetic"}, "run_times": {"this_property": ["HSE06 single point with band energies (24 atoms, 36 k-points, bands at 6 k-points, spin-polarised): 26 s on 16 vCPUs (AMD EPYC)."]}}